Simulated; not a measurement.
{"formula": "Y2ZrP3", "space_group": "I4/mmm", "property": "Bader charges", "method": {"name": "r²SCAN, with Bader's analysis of the density", "program": "our DFT code", "known_error": "In our tests on over 100 crystals, our DFT code's and VASP's mean charges of an element differed by 0.01 e in the median, and by about 0.3 e at most, in perchlorates, where our DFT code's match a calculation with all the electrons."}, "notes": ["Sites are numbered by element in the order of the structure's list, and are given only where an element's atoms differ by 0.05 e or more.", "A Bader charge is not an oxidation state: in a salt it's usually smaller, and in an alloy it also counts how the atoms share the space.", "Our own script averages the atoms' charges, and gives any maximum of the density on a bond between two like atoms of a non-metal or metalloid to those atoms.", "Electrons between the atoms, as in an electride, count as an atom's unless the density has a maximum there."], "values": {"mean_charges_e": {"Y": 1.8, "Zr": 1.85, "P": -1.82}, "charges_of_unlike_sites_e": {"P1": -1.77, "P2": -1.84}, "mean_basin_volumes_Å3": {"Y": 14.5, "Zr": 14.6, "P": 27.9}}, "structure": {"cell": {"a": 3.92, "c": 16.563}, "sites": [["Y", "4e", 0, 0, 0.3335], ["Zr", "2a", 0, 0, 0], ["P", "2b", 0, 0, 0.5], ["P", "4e", 0, 0, 0.1615]], "relaxed_in": "r²SCAN", "starting_structure": "a calculated one from the Alexandria database"}, "ground_state": {"method": "r²SCAN", "program": "our DFT code", "energy_above_hull_meV_per_atom": 41, "magnetic_order": "none"}, "run_times": {"this_property": ["Our DFT code, r²SCAN single point with Bader charges (6 atoms, 675 k-points): 7 s on 4 vCPUs (AMD EPYC)."]}}